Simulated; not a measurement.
{"formula": "ZrPd2Au6", "space_group": "C2/m", "property": "plasma frequency and Fermi velocity", "method": {"name": "r²SCAN", "program": "The DFT code and BoltzTraP2 26.3.1", "known_error": "In our tests on 28 metals, its plasma frequencies missed the measured ones by 13% in the median and were mostly too high, most of all in the magnets Fe and FeSn, at 1.7 and 2.6 times the measured."}, "notes": ["BoltzTraP2 interpolated the bands from 1102 irreducible k-points. The sums over the Fermi surface are at 300 K, without spin–orbit coupling. The plasma frequency is Drude's, unscreened. All electrons are taken to have one mean free path λ, which isn't calculated. Correlations that make electrons heavier are left out."], "values": {"plasma_frequency_eV": 4.25, "rms_fermi_velocity_1e5_m_per_s": 6.16, "resistivity_times_mean_free_path_1e-16_ohm_m2": 18.1, "lowest_plasma_frequency_eV": 4.16, "highest_plasma_frequency_eV": 4.44, "resistivity_times_mean_free_path_along_best_axis_1e-16_ohm_m2": 16.6, "resistivity_times_mean_free_path_along_worst_axis_1e-16_ohm_m2": 19.1}, "structure": {"cell": {"a": 12.476, "b": 4.008, "c": 6.553, "beta": 108.71}, "sites": [["Zr", "2a", 0, 0, 0], ["Pd", "4i", 0.4496, 0, 0.6774], ["Au", "4i", 0.109, 0, 0.6682], ["Au", "4i", 0.2212, 0, 0.3369], ["Au", "4i", 0.3345, 0, 0.992]], "relaxed_in": "r²SCAN", "starting_structure": "a calculated one from the Alexandria database"}, "ground_state": {"method": "r²SCAN", "program": "dft", "energy_above_hull_meV_per_atom": 12, "magnetic_order": "none"}, "notes_on_the_results": {"notes": ["The plasma frequency is 4.44 eV at 4° from the normal to the ab plane and 4.16 across that direction, with a root mean square of 4.25. On their own k-mesh, these sums have 0.31 states per eV and atom at the Fermi level.", "The resistivity times λ is 16.6 × 10⁻¹⁶ Ω m² at 6° from the normal to the ab plane, 18.6 at 6° from a and 19.1 along b, with a harmonic mean of 18.1."]}, "run_times": {"this_property": ["r²SCAN single point with band energies, 5 runs (9 atoms, 288 k-points): from 11 s (bands at 144 k-points) to 29 s (bands at 1,102 k-points) on 16 vCPUs (AMD EPYC), summing to 97 s.", "BoltzTraP2, band interpolation and Boltzmann transport, 3 runs (9 atoms, 4 bands): from 8 s (144 irreducible k-points) to 8 s (1,102 irreducible k-points) on 4 vCPUs (AMD EPYC), summing to 24 s.", "Together these used 27 vCPU-minutes."]}}